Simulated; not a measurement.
{"formula": "CrMnNiGa", "space_group": "F-43m", "property": "magnetocrystalline anisotropy and orbital moments", "method": {"name": "r²SCAN with spin–orbit coupling, by second variation with a local stand-in for r²SCAN's exchange–correlation kernel in the spins' response", "program": "dft", "known_error": "We haven't tested its orbital moments against measurements."}, "notes": ["In the calculated order, spins are opposed in all of the Cr–Mn pairs at 2.55 Å and in none of the Mn–Ni pairs at 2.55 Å. The real crystal's pattern can be another.", "Orbital moments are means over a site's atoms, within atomic spheres, in second variation, and positive where parallel to the atom's spin.", "The finest k-mesh has 729 points, with 42 empty bands and a smearing of 0.1 eV.", "The remaining notes are on the crystal's structure and ground state.", "r²SCAN puts the magnetic metals Cr, Fe and Co too low in energy beside many of their compounds, so one that has been made can seem unstable, most of all where that element is among its competing phases.", "r²SCAN can give a metal moments that are too large, or that the real one lacks, and can choose the wrong order."], "structure": {"cell": {"a": 5.895}, "sites": [["Cr", "4a", 0, 0, 0], ["Mn", "4c", 0.25, 0.25, 0.25], ["Ni", "4b", 0.5, 0.5, 0.5], ["Ga", "4d", 0.75, 0.75, 0.75]], "relaxed_in": "r²SCAN", "starting_structure": "a calculated one from the Alexandria database"}, "values": {"anisotropy_constant_MJ_per_m3": null, "spin_magnetisation_T": 0.34, "orbital_moments_μB": {"spins along a": {"Cr": -0.012, "Mn": 0.008, "Ni": 0.031}}}, "ground_state": {"method": "r²SCAN", "program": "dft", "energy_above_hull_meV_per_atom": 54, "magnetic_order": "ferrimagnetic"}, "notes_on_the_results": {"notes": ["Spin–orbit coupling is added to the collinear state by second variation. In r²SCAN the spin moments within atomic spheres are Cr −2.67, Mn 3.64, Ni 0.59, Ga 0.03 μB.", "The crystal and its order are cubic, so to second order in the coupling no direction is favoured. The fourth-order constant that is left isn't calculated. In a metal it is usually some hundredths of a MJ/m³, but can be much more where an atom has a large orbital moment."]}, "run_times": {"this_property": ["r²SCAN single point with force-theorem magnetic anisotropy (4 atoms, 9×9×9 k-mesh, spin-polarised): 18 s on 4 vCPUs (AMD EPYC)."]}}